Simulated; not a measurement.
{"formula": "Na6Hf2O7", "space_group": "P-1", "property": "effective masses", "method": {"name": "r²SCAN without spin–orbit coupling or phonons, as the bare bands' conductivity masses, averaged over each edge's carriers at 300 K", "program": "The DFT code and BoltzTraP2 26.3.1", "known_error": "We have no test on bands as narrow as its holes', whose masses depend strongly on the functional, and whose real carriers often hop as small polarons, while in our tests the electrons' masses of 12 semiconductors were 8% off HSE06's."}, "notes": ["A carrier's mass is the harmonic mean over directions.", "The distance to the next band is the least at one k-point, among the states within 0.1 eV of the edge.", "Coordinates of k are in the reciprocal axes of the conventional cell.", "The remaining notes are on the crystal's structure and ground state.", "The gap in r²SCAN is typically 20 to 30% too narrow, by our tests."], "values": {"electron_mass_mₑ": 0.62, "electron_masses_by_direction_mₑ": {"at 13° from c": 0.51, "at 12° from b": 0.66, "at 7° from the normal to the bc plane": 0.75}, "electron_density_of_states_mass_mₑ": 0.61, "effective_density_of_conduction_states_at_300_K_per_cm3": 1.2e+19, "conduction_bottom_at": "Γ", "distance_to_the_next_conduction_band_eV": 2.37, "hole_mass_mₑ": 7.3, "hole_masses_by_direction_mₑ": {"at 5° from [1−1−1]": 3.6, "at 13° from [01−1]": 12, "at 21° from a": 20}, "hole_density_of_states_mass_mₑ": 15, "effective_density_of_valence_states_at_300_K_per_cm3": 1.5e+21, "valence_top_at": "zone-boundary point k = (0, 0.5, −0.5)", "distance_to_the_next_valence_band_eV": 0.01}, "structure": {"cell": {"a": 5.571, "b": 5.673, "c": 6.534, "alpha": 87.37, "beta": 73.78, "gamma": 77.11}, "sites": [["Na", "2i", 0.2493, 0.5881, 0.4376], ["Na", "2i", 0.2779, 0.1184, 0.1754], ["Na", "2i", 0.2998, 0.1521, 0.685], ["Hf", "2i", 0.2417, 0.6446, 0.9312], ["O", "1a", 0, 0, 0], ["O", "2i", 0.004, 0.5045, 0.7887], ["O", "2i", 0.4432, 0.7559, 0.6545], ["O", "2i", 0.4813, 0.7022, 0.1111]], "relaxed_in": "r²SCAN", "starting_structure": "a calculated one from the Open Quantum Materials Database"}, "ground_state": {"method": "r²SCAN", "program": "dft", "energy_above_hull_meV_per_atom": 12, "magnetic_order": "none"}, "run_times": {"this_property": ["r²SCAN single point with band energies, 5 runs (15 atoms, 48 k-points): from 10 s (bands at 162 k-points) to 27 s (bands at 302 k-points) on 16 vCPUs, summing to 85 s.", "r²SCAN single point with band energies (15 atoms, 48 k-points, bands at 1 k-point): 6 s on 4 vCPUs (AMD EPYC).", "BoltzTraP2, band interpolation and Boltzmann transport (15 atoms, 6 bands, 692 irreducible k-points): 12 s on 4 vCPUs (AMD EPYC).", "Together these used 24 vCPU-minutes."]}}